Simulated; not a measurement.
{"formula": "SrEuTiO4", "space_group": "I4mm", "property": "magnetocrystalline anisotropy and orbital moments", "method": {"name": "r²SCAN with spin–orbit coupling, by second variation with a local stand-in for r²SCAN's exchange–correlation kernel in the spins' response", "program": "dft", "known_error": "On insulators of Gd and Eu in our tests, the results that passed our checks missed the measured anisotropy by up to 0.4 meV for each such atom."}, "notes": ["These values belong to the calculated collinear order, which may well not be the real one, and another order would have others.", "The finest k-mesh has 720 points, with 110 empty bands and a smearing of 0.05 eV.", "In the calculated order, spins are opposed in all of the Eu–Eu pairs at 3.89 Å and in none at 5.50 Å. The real crystal's pattern can be another.", "The remaining notes are on the crystal's structure and ground state.", "r²SCAN can make the volume of a compound of divalent Eu 5% too small.", "r²SCAN puts europium's filled 4f states too high, so the real gap may be much wider than r²SCAN's.", "r²SCAN can choose the wrong magnetic order, or give one to a crystal that really has none."], "caution": "Some of these results are doubtful; see the notes after them.", "structure": {"cell": {"a": 3.887, "c": 12.443}, "sites": [["Sr", "2a", 0, 0, 0], ["Eu", "2a", 0, 0, 0.2885], ["Ti", "2a", 0, 0, 0.6454], ["O", "2a", 0, 0, 0.4841], ["O", "2a", 0, 0, 0.8057], ["O", "4b", 0, 0.5, 0.1475]], "relaxed_in": "r²SCAN", "starting_structure": "a calculated one, made by putting other elements into a structure from the Materials Project or the Crystallography Open Database and relaxing it with the learned potential PET-OMat"}, "values": {"anisotropy_constant_MJ_per_m3": null}, "ground_state": {"method": "r²SCAN", "program": "dft", "energy_above_hull_meV_per_atom": 0, "magnetic_order": "antiferromagnetic"}, "notes_on_the_results": {"notes": ["None of the figures below is given as a value, since in r²SCAN Eu's f shell has an orbital moment of 0.41 μB against its spin, so it isn't just half filled, and semilocal functionals misjudge f levels that lie so near the Fermi level.", "Spin–orbit coupling is added to the collinear state by second variation. In r²SCAN the spin moments within atomic spheres are Eu ±6.57 μB. Without spin–orbit coupling, and on a rough k-mesh, the gap is about 0.1 eV.", "The spins come out lying in the plane at right angles to c. Along c they cost 3.29 meV per magnetic atom more, so K = −5.61 MJ/m³, to within about 0.43 from the k-points and their smearing. The order has less symmetry than the crystal, and this is for the domain whose spins are reversed by the shortest step along [1 −1 1] and kept by that along [111].", "Orbital moments within atomic spheres, in second variation, with the spins along c and then along [1 −1 0], and positive where parallel to the atom's spin: Eu −0.321 and −0.410 μB.", "Nor is the anisotropy settled, since in the self-consistent runs with spin–orbit coupling it has next to no gap."]}, "run_times": {"this_property": ["r²SCAN single point with force-theorem magnetic anisotropy (14 atoms, 90 k-points, spin-polarised): 3.8 min on 4 vCPUs (Intel Xeon).", "r²SCAN single point with force-theorem magnetic anisotropy (14 atoms, 90 k-points, 720-point k-mesh for the non-self-consistent bands, spin-polarised): 3.0 min on 16 vCPUs (Intel Xeon).", "pymatgen, Ewald sums of magnetic dipoles: 1 s on 4 vCPUs (AMD EPYC).", "r²SCAN+SOC single point (14 atoms, 720 k-points): 12 min on 16 vCPUs (Intel Xeon).", "Together these used 4.2 vCPU-hours."]}}